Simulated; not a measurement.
{"formula": "La4GeAsI2", "space_group": "P2/m", "property": "electric field gradients and quadrupole couplings", "method": {"name": "r²SCAN+rVV10", "program": "dft", "known_error": "In our tests on 74 crystals, 83 quadrupole couplings of various elements lay typically 10% from the measured ones, and within 25% four times in five, though small ones can be far off."}, "notes": ["The gradients are for atoms at rest. Vzz is the tensor's principal value of largest size. A coupling is the size of eQVzz/h, for the isotope's tabulated quadrupole moment Q (Stone, IAEA, INDC(NDS)-0833, 2021). A site's number counts its element's sites in the structure's order.", "Spin–orbit coupling is left out, which can move the gradients at and beside I. In our tests it moved some heavy elements' by next to nothing, and Bi's in Bi₂Se₃ by over half."], "caution": "Some of these results are doubtful; see the notes after them.", "values": {"sites": {"La1": {"Vzz_1e21_V_per_m2": 3.54, "asymmetry": 0.53, "isotope": "139La", "quadrupole_coupling_size_MHz": 17.6, "highest_NQR_line_MHz": 3.67}, "La2": {"Vzz_1e21_V_per_m2": 3.79, "asymmetry": 0.5, "isotope": "139La", "quadrupole_coupling_size_MHz": 18.9, "highest_NQR_line_MHz": 3.94}, "Ge": {"Vzz_1e21_V_per_m2": 2.78, "asymmetry": 0.14, "isotope": "73Ge", "quadrupole_coupling_size_MHz": 13.2, "highest_NQR_line_MHz": 2.19}, "As": {"Vzz_1e21_V_per_m2": 3.1, "asymmetry": 0.18, "isotope": "75As", "quadrupole_coupling_size_MHz": 23.3, "highest_NQR_line_MHz": 11.7}, "I1": {"Vzz_1e21_V_per_m2": 2.03, "asymmetry": 0.01, "Vzz_axis": "at 69° to its shortest bond (to La)", "isotope": "127I", "quadrupole_coupling_size_MHz": 33.8, "highest_NQR_line_MHz": 10.1}, "I2": {"Vzz_1e21_V_per_m2": 1.8, "asymmetry": 0.4, "Vzz_axis": "along c", "isotope": "127I", "quadrupole_coupling_size_MHz": 29.9, "highest_NQR_line_MHz": 8.69}}}, "structure": {"cell": {"a": 7.643, "b": 4.412, "c": 8.139, "beta": 108.23}, "sites": [["La", "2m", 0.2652, 0, 0.7982], ["La", "2n", 0.2335, 0.5, 0.2031], ["Ge", "1a", 0, 0, 0], ["As", "1e", 0.5, 0.5, 0], ["I", "1f", 0, 0.5, 0.5], ["I", "1g", 0.5, 0, 0.5]], "relaxed_in": "r²SCAN+rVV10", "starting_structure": "a calculated one from the Alexandria database"}, "ground_state": {"method": "r²SCAN+rVV10", "program": "dft", "energy_above_hull_meV_per_atom": 1, "magnetic_order": "none"}, "notes_on_the_results": {"notes": ["By Löwdin's projections, I1's p orbital along the axis of Vzz holds 1.71 electrons, and the two across it 1.75 each on average; I2's p orbital along the axis of Vzz holds 1.71 electrons, and the two across it 1.75 each on average. These counts move charge from anions to cations, so they compare only between sites with like neighbours, and to about 0.03 electron. In our tests an imbalance of under 0.2 electron followed the gradient poorly.", "At La1, La2, Ge and As, a coarser mesh of k-points may change the gradient by up to a quarter, or by 0.04 × 10²¹ V/m² where it is small."]}, "run_times": {"this_property": ["r²SCAN+rVV10 single point with electric field gradients, 2 runs (8 atoms): 33 s (756 k-points) and 62 s (1,540 k-points) on 16 vCPUs (Intel Xeon).", "r²SCAN+rVV10 single point (8 atoms, 336 k-points): 31 s on 16 vCPUs (Intel Xeon).", "Together these used 34 vCPU-minutes."]}}